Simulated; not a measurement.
{"material": "amorphous N₂₈Ti₂₈Mg₂₃Cu₂₁", "nominal_atomic_percent": {"Cu": 21.0, "Mg": 23.0, "N": 28.0, "Ti": 28.0}, "how_its_cells_were_made": "The learned potential PET-MAD-S 1.6 cooled 6 melts of about 100 atoms (starting temperature 2800 to 3100 K) at 61 to 570 K/ps, with its pressure corrected to DFT's, to 45% of their starting temperature, and then to 300 K in a few ps. VASP, in r²SCAN at one k-point, without spin, then relaxed each glass's atoms and volume at 0 K. Springs keep nitrogen atoms from pairing while a cell is hot, so a real melt might lose that nitrogen as gas. So fast a quench leaves more disorder than a real glass has, and the composition may really crystallise or unmix.", "caution": "Some of these results are doubtful; see the notes after them.", "cell": "Number 5 of 6. One cell's values scatter about the glass's.", "atoms_in_the_cell": {"Cu": 21, "Mg": 23, "N": 27, "Ti": 28}, "structure": {"method": "A learned potential's quench, relaxed in r²SCAN by VASP.", "cubic_cell_side_angstrom": 10.941, "positions_angstrom": {"Cu": [[8.66, 2.72, 9.6], [9.73, 3.76, 3.2], [1.06, 3.21, 2.75], [5.59, 1.87, 1.79], [1.63, 1.58, 4.34], [3.54, 2.95, 2.33], [10.65, 5.13, 1.31], [8.93, 8.61, 9.75], [5.43, 5.7, 4.09], [5.1, 5.24, 9.29], [3.47, 6.69, 3.05], [7.24, 4.57, 10.57], [9.12, 3.99, 7.48], [2.27, 4.97, 1.84], [6.84, 3.9, 8.21], [3.57, 6.58, 5.54], [7.61, 1.4, 0.7], [5.61, 3.26, 3.83], [9.25, 3.19, 0.89], [2.38, 2.2, 6.69], [4.13, 3.1, 8.17]], "Mg": [[7.79, 6.39, 8.48], [7.41, 4.56, 2.25], [0.19, 3.58, 5.48], [0.26, 7.5, 9.53], [5.22, 5.04, 6.63], [1.12, 6.1, 4.29], [2.73, 0.61, 1.7], [9.42, 0.31, 9.91], [4.14, 1.08, 4.33], [4.86, 5.49, 1.22], [5.19, 7.78, 7.56], [10.09, 6.39, 6.58], [0.99, 3.07, 0.09], [10.05, 4.85, 9.7], [7.06, 7.47, 5.41], [4.14, 2.99, 10.75], [7.7, 1.68, 3.74], [2.16, 4.85, 7.59], [3.16, 3.97, 4.68], [2.5, 0.85, 9.29], [5.82, 2.36, 6.31], [7.78, 9.8, 0.79], [10.37, 1.14, 2.31]], "N": [[4.38, 10.44, 5.83], [5.13, 9.23, 9.12], [0.57, 0.5, 9.71], [9.85, 2.41, 6.52], [4.32, 6.74, 10.4], [6.88, 6.22, 0.9], [2.05, 6.69, 8.67], [3.07, 10.24, 10.92], [2.3, 8.56, 5.18], [8.32, 0.09, 5.39], [7.4, 6.08, 3.86], [0.32, 7.9, 3.33], [0.78, 10.52, 1.85], [8.49, 8.25, 2.2], [1.96, 7.89, 0.1], [0.9, 10.67, 4.74], [10.89, 8.33, 7.2], [9.06, 8.15, 5.12], [3.71, 10.04, 2.96], [5.77, 9.09, 1.11], [2.54, 9.78, 7.93], [6.4, 0.64, 7.54], [9.97, 5.23, 4.72], [6.95, 8.8, 6.95], [4.48, 1.29, 9.43], [9.94, 0.13, 7.53], [6.31, 9.09, 4.09]], "Ti": [[4.56, 10.82, 7.9], [1.07, 7.17, 1.63], [8.7, 6.92, 0.68], [10.27, 9.19, 2.1], [10.3, 0.67, 5.48], [1.11, 9.88, 0.04], [4.29, 8.88, 4.54], [2.58, 5.98, 10.36], [3.15, 8.55, 9.49], [1.92, 7.86, 7.06], [8.33, 1.25, 7.15], [5.62, 10.37, 2.56], [6.57, 7.64, 2.49], [6.42, 10.35, 5.82], [8.28, 9.6, 3.92], [0.5, 10.0, 8.18], [5.0, 10.6, 10.74], [1.86, 9.43, 3.37], [3.65, 8.57, 1.28], [0.11, 8.81, 5.16], [5.92, 7.77, 10.57], [9.06, 9.35, 6.84], [9.35, 6.87, 3.63], [8.07, 4.71, 5.04], [2.41, 10.52, 6.09], [7.0, 9.79, 8.63], [0.03, 1.92, 8.1], [6.39, 1.67, 9.27]]}}, "density": {"method": "The volume that VASP's r²SCAN gave after the learned potential's quench.", "known_error": "Against 31 measured amorphous metals it was 3% high on average, and its root-mean-square error in a change was 9%.", "g_per_cm3": 4.58}, "resistivity": {"method": "Calculated by the Kubo–Greenwood formula, in r²SCAN without spin, by our plane-wave PAW DFT code, at 500 eV on a shifted 3×3×3 mesh. The formula's delta function is broadened to a half-width of 0.1 eV at 1/e of its height. The conductivity is averaged over the axes. The structure is VASP's relaxed one, with no thermal motion, so the temperature enters only by the Fermi function. Spin–orbit coupling, localisation beyond the cell, and a real sample's impurities, voids and surfaces are left out.", "known_error": "It narrowly missed our bar on 93 measured amorphous metals with under 40% of Mn, Fe and Co. It was about 10% low on average, and the root-mean-square error of the logarithm was 26% (32% among films), against 53% for one constant. By a split made afterwards, the 71 that are based on transition metals give 21% against 28%, with 83% of clearly different pairs in the right order, where our bar is 85%. All ten that measure over 300 µΩ cm came out at 0.4 to 0.7 of that. Only one of the 93 held nitrogen, and none was a boride or phosphide of an early transition metal.", "cautions": ["Some of these results are doubtful; see the notes after them."], "at_300_k_microohm_cm": 258.0, "at_other_broadenings_microohm_cm": {"0.05 eV": 311.0, "0.2 eV": 240.0, "0.4 eV": 221.0}, "notes_on_the_results": {"cautions": ["In this cell, Bragg reflections are stronger than in most of our glasses, and such partial order can lower the resistivity.", "In this cell, the program found no broadening at which the conductivity is level at 300 K.", "Halving or doubling the broadening changes it by over a fifth, so it isn't converged.", "The ten checked alloys that were calculated at over 200 µΩ cm came out at 0.5 to 1.4 of their measured values, and mostly too low."]}}, "density_of_states": {"method": "Our sums over the same levels, in r²SCAN without spin, by our plane-wave PAW DFT code, each broadened by exp(−x²/s²) with s = 0.15 eV, and counting both spins.", "known_error": "It wasn't checked against measurements. A measured Sommerfeld coefficient is larger than the bare one, by the electrons' coupling to vibrations and spins.", "at_the_fermi_level_per_ev_and_atom": 0.38}, "notes_on_the_results": {"caution": ["Some or all of this alloy's cells have partly unmixed, into domains about as wide as a cell. So the values can depend on the cell's size, and needn't be a uniform glass's."]}, "run_times": ["r²SCAN ground state and Kubo–Greenwood sums in our DFT code (99 atoms): 198 s on 16 vCPUs (AMD EPYC)."]}